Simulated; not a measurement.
{"formula": "Cu3NbTe2S2", "space_group": "Cmm2", "property": "quasiparticle band gap", "method": {"name": "G₀W₀ from r²SCAN with the DFT code's correction for the incomplete basis, without phonons or spin–orbit coupling, but for the values that name the coupling", "program": "The DFT code, with the basis correction from", "known_error": "In our tests on 40 compounds of Cu, G₀W₀ from r²SCAN with the basis correction and the self-energy's diagonal alone missed 26 measured band gaps by 0.3 eV on average (by 14% in the median) and by 0.8 at worst, and was too wide in 6 and too narrow in 20. It lay from 0.19 eV below to 0.78 eV above the 14 measured optical gaps, which excitons can lower, and differed from them by 7% in the median. Spin–orbit coupling was included in those tests."}, "notes": ["For the gap with spin–orbit coupling, each band edge is moved as the coupling moves it in r²SCAN.", "Coordinates of k are in the reciprocal axes of the conventional cell."], "structure": {"cell": {"a": 7.96, "b": 8.292, "c": 5.693}, "sites": [["Cu", "2a", 0, 0, 0], ["Cu", "4c", 0.25, 0.25, 0.467], ["Nb", "2a", 0, 0, 0.4872], ["Te", "4d", 0.2726, 0, 0.7507], ["S", "4e", 0, 0.2266, 0.2506]], "relaxed_in": "r²SCAN", "starting_structure": "a calculated one, made by putting other elements into a structure from the Materials Project or the Crystallography Open Database and relaxing it with the learned potential PET-OMat"}, "values": {"band_gap_eV": 1.87, "gap_type": "indirect", "valence_top_at": "zone-boundary point k = (0, 1, 0.5)", "conduction_bottom_at": "zone-boundary point k = (0, 0, 0.5)", "least_direct_gap_eV": 2.37, "least_direct_gap_at": "zone-boundary point k = (0, 1, 0)", "numerical_error_eV": 0.25, "quasiparticle_weight_at_valence_top": 0.73, "quasiparticle_weight_at_conduction_bottom": 0.74, "gap_between_the_same_states_in_r²SCAN_eV": 1.19, "gap_between_the_same_states_with_bare_exchange_eV": null, "band_gap_with_spin_orbit_eV": 1.82, "least_direct_gap_with_spin_orbit_eV": 2.37}, "ground_state": {"method": "r²SCAN", "program": "dft", "energy_above_hull_meV_per_atom": 15, "band_gap_eV": 1.19, "band_gap_with_spin_orbit_eV": 1.13, "magnetic_order": "none"}, "notes_on_the_results": {"notes": ["On 54 k-points, with the screening and the empty bands cut off at 100 eV, G₀W₀'s gap is an unconverged 1.82 eV between the final edge states. Extrapolating the mesh, from 32 and 54 points, changes that by 0.00 eV. The DFT code's own correction for the incomplete basis, taken from two further runs on that finer mesh, one without it and one with it and with the program's own choice of bands and screening cutoff, changes it by +0.05 eV. An edge lies between the mesh's points, where the correction is interpolated. The numerical error is about ±0.25 eV, mostly from the basis. The basis's share of that error isn't measured for this crystal, but is taken as 40% of the correction, and at least 0.25 eV.", "An edge lies at a k-point that only the coarser mesh has, so the gap with bare exchange isn't given.", "The compact d levels of Cu converge very slowly with the basis in GW, so where they form a band edge, the gap rests on the DFT code's correction for that basis, and may be off by a few tenths of an eV.", "As is usual, this G₀W₀ takes only the self-energy's diagonal, and linearises the quasiparticle equation. The weights Z are from the runs without the basis correction.", "The DFT code gives the quasiparticle levels and their correction for the basis, and our own scripts extrapolate them in k-points and interpolate them onto a denser mesh of k-points."]}, "run_times": {"this_property": ["G₀W₀@r²SCAN quasiparticle energies with their ground state (8 atoms, 32 k-points, 484 bands, 100 eV screening cutoff): 94 s on 4 vCPUs (Intel Xeon).", "G₀W₀@r²SCAN quasiparticle energies with their ground state (8 atoms, 54 k-points, 484 bands, 100 eV screening cutoff): 18 s on 16 vCPUs (AMD EPYC).", "r²SCAN single point with band energies, 2 runs (8 atoms, 48 k-points): 11 s (bands at 1 k-point) and 15 s (bands at 18 k-points) on 4 vCPUs (Intel Xeon).", "G₀W₀@r²SCAN quasiparticle energies without the basis correction, with their ground state (8 atoms, 54 k-points, 484 bands, 100 eV screening cutoff): 2.2 min on 4 vCPUs (Intel Xeon).", "G₀W₀@r²SCAN quasiparticle energies with the basis correction, with their ground state (8 atoms, 54 k-points, 315 bands, 100 eV screening cutoff): 2.2 min on 4 vCPUs (Intel Xeon).", "r²SCAN+SOC single point with band energies (8 atoms, 48 k-points, with a search for the band edges over many further k-points): 11 s on 16 vCPUs (AMD EPYC).", "Together these used 33 vCPU-minutes."]}}